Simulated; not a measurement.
{"formula": "Y2MnSbO7", "space_group": "Imma", "property": "effective masses", "method": {"name": "r²SCAN+U without spin–orbit coupling or phonons, as the bare bands' conductivity masses, averaged over each edge's carriers at 300 K", "program": "The DFT code and BoltzTraP2 26.3.1", "known_error": "We have no test on magnets, whose masses depend strongly on the functional and the U."}, "notes": ["A carrier's mass is the harmonic mean over directions.", "The distance to the next band is the least at one k-point, among the states within 0.1 eV of the edge.", "A density-of-states mass is that of one band with both spins which would hold as many carriers.", "The moments are held in their order, which a real crystal may have lost at 300 K. Another order, even of nearly the same energy, can halve or double a heavy mass.", "These masses can depend strongly on the U, and with the same U two codes differed by a quarter in one of our tests. Real carriers in such a crystal may hop as small polarons, which are left out.", "Coordinates of k are in the reciprocal axes of the conventional cell.", "The remaining notes are on the crystal's structure and ground state.", "In our tests on oxides, the gap in r²SCAN with a U missed measured ones by 0.5 eV on average, and was about as often too wide as too narrow.", "r²SCAN+U can choose the wrong magnetic order, or give one to a crystal that really has none."], "caution": "Some of these results are doubtful; see the notes after them.", "values": {"electron_mass_mₑ": 1.2, "electron_masses_by_direction_mₑ": {"along a": 1.1, "along c": 1.2, "along b": 1.4}, "electron_density_of_states_mass_mₑ": 0.73, "effective_density_of_conduction_states_at_300_K_per_cm3": 1.6e+19, "conduction_bottom_at": "Γ", "distance_to_the_next_conduction_band_of_its_spin_eV": 1.51, "distance_to_the_conduction_bottom_of_the_other_spin_eV": 1.89, "hole_mass_mₑ": 2.1, "hole_masses_by_direction_mₑ": {"along c": 0.95, "along b": 4.0, "along a": 6.6}, "hole_density_of_states_mass_mₑ": 2.8, "effective_density_of_valence_states_at_300_K_per_cm3": 1.2e+20, "valence_top_at": "near k = (0, 0.28, 0)", "distance_to_the_next_valence_band_of_its_spin_eV": 0.31, "distance_to_the_valence_top_of_the_other_spin_eV": 1.77}, "structure": {"cell": {"a": 7.056, "b": 7.406, "c": 10.249}, "sites": [["Y", "4a", 0, 0, 0], ["Y", "4c", 0.25, 0.25, 0.25], ["Mn", "4d", 0.25, 0.25, 0.75], ["Sb", "4b", 0, 0, 0.5], ["O", "4e", 0, 0.25, 0.1228], ["O", "4e", 0, 0.25, 0.4236], ["O", "4e", 0, 0.25, 0.8296], ["O", "16j", 0.207, 0.0325, 0.6255]], "relaxed_in": "r²SCAN+U (U = 1.7 eV on Mn)", "starting_structure": "a calculated one from the Materials Project"}, "ground_state": {"method": "r²SCAN+U", "program": "dft", "energy_above_hull_meV_per_atom": 8, "magnetic_order": "ferromagnetic", "kind_of_order_is_decided_in_this_method": false}, "notes_on_the_results": {"notes": ["The gap of these bands, 0.40 eV, is well under HSE06's, 1.79, but HSE06 can overstate the gaps of such compounds, so either may be the nearer.", "The real crystal may be a metal, without these band edges.", "The remaining notes are on the crystal's structure and ground state.", "The magnetic order is undecided, since the lowest states are too close to rank with confidence.", "The gap depends on the order: in r²SCAN+U and on the same k-points, another state, with opposed spins and no net moment, has a gap that is 0.25 eV wider."]}, "run_times": {"this_property": ["r²SCAN+U single point with band energies, 5 runs (22 atoms, 144 k-points, spin-polarised): from 19 s (bands at 38 k-points) to 75 s (bands at 320 k-points) on 16 vCPUs (AMD EPYC), summing to 4.7 min.", "BoltzTraP2, band interpolation and Boltzmann transport (22 atoms, 3 bands, 495 irreducible k-points): 5 s on 4 vCPUs (Intel Xeon).", "Together these used 76 vCPU-minutes."]}}